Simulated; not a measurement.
{"film": "amorphous In–Ga–Zn oxide (In:Ga:Zn = 10:1:1)", "defect": "an oxygen vacancy", "method": "Plane-wave PAW DFT in VASP 6.6.1, with the potentials In_d, Ga_d_GW, Zn, O and H, at 450 eV, in a periodic amorphous cell of about 72 metal atoms, made self-consistent at the one k-point (¼, ¼, ¼). Each run begins with a rough one in PBEsol, which in a charged cell gives a BRMIX warning, as it starts from neutral atoms. Every run is a single point at a structure that r²SCAN relaxed in our DFT code, in a cell that a learned potential had quenched. A defect's structure is a minimum from a search about one site. It needn't be the lowest there, nor its charge the stable one. The cell has one defect for about 100 O, and a uniform background cancels any charge. Its O are matched to the perfect film's by the least movement, which also names any vacant site, and a distance from the defect is from the nearest of that site and its H. The O K edge is the absorption of X-rays by one O's 1s electron, in the dipole approximation, as the mean of three polarisations. The cell is made self-consistent, without spin, with a whole 1s electron or half of one taken from that O and from the cell, in the meta-GGA r²SCAN or LAK. With that density held, the empty levels are found at four special k-points. A line's energy is its level, plus the cost in total energy of the whole hole in the same functional, plus one constant for each method, which puts crystalline ZnO's highest peak at 537.6 eV, the median of seven published spectra, which span 1.1 eV. Lines are Gaussians, 1 eV wide at half height, and there are no vibrations or excitations of a second electron. Everything is for 528 to 548 eV. The edge is where the cross-section first reaches 0.25 Mb, the mean energy is weighted by it, and a peak is a maximum that stands out by 3% of the highest. An initial-state shift is the depth of r²SCAN's 1s level with no hole, less the mean in the perfect cell. For that, the levels of the half of the atoms that lie furthest from the defect are aligned with the perfect cell's. The O is the hydroxyl's, or at a vacancy the one within 4 Å whose level the vacancy changes most, up or down. It's compared with the O at the same site of the perfect film. A film's spectrum would be the mean over all its O. The initial-state shifts aren't corrected for the charged defect's periodic images or background. In, Ga and Zn count as bonded to O within 2.65, 2.35 and 2.5 Å, and to H within 2.45, 2.2 and 2.25, and H to O within 1.3.", "film's_making": "The film is modelled by 7 cubic, periodic and stoichiometric cells of 177 atoms, with no surface and no hydrogen of their own. A learned potential cooled each from a melt, at 30 K/ps from 1,900 to 700 K, at no pressure. Most compositions were cooled more slowly, but those like this one then tend to crystallise. 1 more of this film's cells was dropped for beginning to crystallise. r²SCAN relaxed the cells to zero pressure, though a cube keeps a shear stress of about 1 GPa, and aged them: it put a vacancy (neutral, and +2) or a proton at each O, or a hydride beside each metal atom, relaxed, undid that and relaxed again, and kept any form that was over 0.04 eV lower with no O–O or metal–metal bond. A wider search can still find lower ones. A sputtered or ALD film isn't made so, and its structure may differ.", "known_errors": "At three sites in r²SCAN with a whole hole, a 3×3×3 mesh in place of the four k-points changed the cross-section by 1% on average, and moved the edge and peaks by at most 0.1 eV, though a faint peak can come or go. No larger cell was tried, and no second code has repeated a spectrum.", "lab_check": "Six measured peaks of crystalline β-Ga₂O₃, In₂O₃ and Mg(OH)₂ were compared with our nearest ones. On the scale that we had fixed beforehand, from the highest peaks of ZnO and MgO, r²SCAN's with a whole hole were 1.0 eV off on average, or 30% of the peaks' spacing, which misses our bar of 15%. That matched different peaks of MgO, so after seeing the spectra we set the scale here on ZnO alone. On it the miss is 0.5 eV (15%) with a whole hole in either functional, which is no fresh test. Half a hole does as well on the oxides, but gives no separate first peak in the hydroxide. The heights weren't checked, and we found no measured spectrum of a film like these or of a defect.", "series": "O K edges: oxygen vacancies in amorphous In–Ga–Zn oxide (In:Ga:Zn = 10:1:1)", "cell": {"name": "cell 5, site 95", "atoms_with_no_defect": "In60 Ga6 Zn6 O105", "side_Å": 13.35, "film's_density_g/cm³": 6.57}, "charge": "+2", "metals_about_the_vacant_site_in_the_perfect_film": "In3Ga", "atoms_within_4_Å_of_the_defect_or_described_below,_by_their_numbers_in_this_cell,_xyz_in_Å": "the vacant site: 0.00 0.00 0.00; O 115: 1.04 1.34 0.68; O 100: 0.19 -0.22 -1.90; Ga 60: 1.06 1.17 -1.17; In 25: -1.71 -1.00 -1.26; In 58: -0.88 1.57 1.66; O 170: -2.72 -0.47 0.67; O 91: -1.80 2.21 -0.07; In 4: 0.98 -2.67 0.48; O 148: -0.67 -2.81 -0.75; O 102: 2.40 -1.88 -0.77; O 104: -0.94 0.04 3.09; O 72: -0.37 -2.51 2.13; O 171: 2.93 0.99 -1.24; O 82: 2.30 -1.39 2.00; In 38: 3.40 -0.49 0.39; O 168: 0.56 2.69 -2.14; In 31: -2.21 -1.57 2.45; In 50: 0.81 -1.09 3.42; Zn 66: 2.78 2.33 0.79; O 150: -3.13 0.27 -2.02", "about_this_form": ["A wider search in r²SCAN has since found a lower form at this site and charge.", "The film doesn't go back once this defect is undone, so its changes include a lasting rearrangement."], "O": "atom 171", "is": "the most changed O within 4 Å", "neighbours_(and_how_many_O_each_metal_has)": "Ga at 1.88 Å (4 O), In at 2.10 Å (6 O), In at 2.25 Å (5 O), Zn at 2.44 Å (5 O)", "from_the_defect_Å": 3.33, "in_the_perfect_film": "Ga at 1.87 Å (4 O), Zn at 2.07 Å (5 O), In at 2.18 Å (5 O), In at 2.18 Å (6 O)", "moved_from_there_Å": 0.51, "initial-state_shift_in_r²SCAN_eV": 0.21, "of_which_the_change_from_the_perfect_film_eV": -0.46, "absorption_in_the_perfect_film": {"cross-section_in_Mb_at_every_0.5_eV_from_528_eV": {"r²SCAN, whole hole": "0.00 0.00 0.00 0.00 0.00 0.00 0.01 0.04 0.12 0.25 0.46 0.73 0.98 1.07 1.11 1.15 1.13 0.96 0.85 0.80 0.70 0.62 0.64 0.58 0.48 0.44 0.43 0.44 0.42 0.39 0.38 0.34 0.31 0.33 0.37 0.38 0.35 0.36 0.40 0.39 0.36", "r²SCAN, half a hole": "0.00 0.00 0.00 0.00 0.00 0.01 0.04 0.09 0.16 0.25 0.39 0.62 0.86 1.00 1.04 1.18 1.23 1.14 1.13 1.07 0.90 0.89 0.87 0.73 0.62 0.59 0.58 0.57 0.55 0.52 0.45 0.39 0.39 0.43 0.45 0.42 0.41 0.46 0.45 0.41 0.40", "LAK, whole hole": "0.00 0.00 0.00 0.00 0.00 0.00 0.01 0.05 0.13 0.26 0.46 0.73 0.96 1.05 1.11 1.15 1.13 0.95 0.80 0.74 0.64 0.57 0.60 0.55 0.46 0.42 0.41 0.41 0.40 0.38 0.37 0.34 0.31 0.33 0.37 0.38 0.35 0.36 0.40 0.39 0.36"}, "peaks_in_eV_(and_Mb)": {"r²SCAN, whole hole": "535.7 (1.16), 545.3 (0.39), 547.1 (0.41)", "r²SCAN, half a hole": "535.8 (1.24), 544.9 (0.45), 546.7 (0.47)", "LAK, whole hole": "535.7 (1.16), 545.3 (0.38), 547.1 (0.40)"}, "edge_eV": {"r²SCAN, whole hole": 532.51, "r²SCAN, half a hole": 532.49, "LAK, whole hole": 532.48}, "mean_energy_eV": {"r²SCAN, whole hole": 538.63, "r²SCAN, half a hole": 538.92, "LAK, whole hole": 538.62}}, "absorption_with_the_defect": {"cross-section_in_Mb_at_every_0.5_eV_from_528_eV": {"r²SCAN, whole hole": "0.00 0.00 0.00 0.00 0.01 0.03 0.08 0.18 0.33 0.53 0.74 0.91 0.89 0.85 0.91 0.80 0.69 0.79 0.93 0.98 0.85 0.65 0.55 0.53 0.51 0.46 0.43 0.42 0.43 0.44 0.39 0.29 0.23 0.23 0.24 0.25 0.27 0.31 0.32 0.32 0.33", "r²SCAN, half a hole": "0.00 0.00 0.00 0.01 0.02 0.07 0.14 0.23 0.33 0.47 0.70 0.92 0.91 0.87 0.87 0.79 0.77 0.91 1.13 1.21 1.07 0.90 0.81 0.77 0.66 0.59 0.57 0.57 0.58 0.55 0.43 0.33 0.30 0.29 0.29 0.30 0.33 0.33 0.34 0.35 0.37", "LAK, whole hole": "0.00 0.00 0.00 0.00 0.01 0.03 0.09 0.19 0.34 0.52 0.72 0.88 0.87 0.83 0.89 0.79 0.70 0.80 0.91 0.93 0.80 0.62 0.51 0.50 0.49 0.44 0.41 0.41 0.41 0.43 0.39 0.29 0.22 0.22 0.24 0.25 0.27 0.30 0.32 0.32 0.33"}, "peaks_in_eV_(and_Mb)": {"r²SCAN, whole hole": "533.7 (0.92), 535.0 (0.91), 537.4 (0.98)", "r²SCAN, half a hole": "533.7 (0.94), 537.4 (1.21)", "LAK, whole hole": "533.7 (0.90), 535.0 (0.89), 537.3 (0.94)"}, "edge_eV": {"r²SCAN, whole hole": 531.75, "r²SCAN, half a hole": 531.61, "LAK, whole hole": 531.71}, "mean_energy_eV": {"r²SCAN, whole hole": 538.16, "r²SCAN, half a hole": 538.38, "LAK, whole hole": 538.15}}, "change_from_the_perfect_film_eV": {"edge": {"r²SCAN, whole hole": -0.76, "r²SCAN, half a hole": -0.88, "LAK, whole hole": -0.77}, "mean energy": {"r²SCAN, whole hole": -0.47, "r²SCAN, half a hole": -0.53, "LAK, whole hole": -0.47}}, "run_times": ["r²SCAN ground state, with core levels and field gradients, in VASP, 2 runs (176 to 177 atoms): 446 to 831 s each on 16 vCPUs (AMD EPYC).", "r²SCAN single point with a core hole, and its absorption at that density, in VASP, 2 runs (176 to 177 atoms): 2,884 to 3,452 s each on 16 vCPUs (AMD EPYC, Intel Xeon).", "r²SCAN single point with half a core hole, and its absorption at that density, in VASP, 2 runs (176 to 177 atoms): 2,428 to 3,787 s each on 16 vCPUs (AMD EPYC).", "LAK single point with a core hole, and its absorption at that density, in VASP, 2 runs (176 to 177 atoms): 2,374 to 2,397 s each on 16 vCPUs (AMD EPYC, Intel Xeon).", "LAK ground state, with core levels and field gradients, in VASP, 2 runs (176 to 177 atoms): 804 to 1,038 s each on 16 vCPUs (AMD EPYC, Intel Xeon)."]}